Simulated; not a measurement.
{"formula": "HfMnGa5", "space_group": "P4/mmm", "property": "magnetocrystalline anisotropy and orbital moments", "method": {"name": "r²SCAN with spin–orbit coupling, in the projected form, by second variation, summed by tetrahedra", "program": "dft", "known_error": "On 20 ferromagnetic metals in our tests, given their measured structures and orders, it had the measured easy direction for 16 and the anisotropy constant within a factor of two for 10, but another order can reverse its sign. r²SCAN has no unique form for spins that can tilt. On 60 random magnets with small cells, in the DFT code but with smearing, older PAW data and coarser k-meshes, the spin–orbit part in its multicollinear form, which we trust less, differed from the projected form's by a median of 21%, and had the other sign for 6. In the projected form, second variation came within 10% of self-consistent runs for 56 of the 58 of those that had both."}, "notes": ["In the calculated order, spins are opposed in all of the Mn–Mn pairs at 4.14 Å and in none at 5.86 Å. The real crystal's pattern can be another.", "With so heavy an element, second variation can be a third off a self-consistent result.", "The anisotropy is for 0 K, and includes the dipolar energy. We haven't tested the orbital moments against measurements.", "The remaining notes are on the crystal's structure and ground state.", "r²SCAN can give a metal moments that are too large, or that the real one lacks, and can choose the wrong order."], "values": {"anisotropy_constant_MJ_per_m3": -1.37, "anisotropy_energy_meV_per_magnetic_atom": -0.98, "easy_plane_at_right_angles_to": "c", "direction_is_clear_of_the_k_point_error": true, "orbital_moments_μB": {"spins along c": {"Mn": 0.023}, "spins along a": {"Mn": 0.038}}}, "structure": {"cell": {"a": 4.144, "c": 6.706}, "sites": [["Hf", "1a", 0, 0, 0], ["Mn", "1b", 0, 0, 0.5], ["Ga", "1c", 0.5, 0.5, 0], ["Ga", "4i", 0, 0.5, 0.3005]], "relaxed_in": "r²SCAN", "starting_structure": "a calculated one from the Alexandria database"}, "ground_state": {"method": "r²SCAN", "program": "dft", "energy_above_hull_meV_per_atom": 37, "magnetic_order": "antiferromagnetic"}, "notes_on_the_results": {"notes": ["Spin–orbit coupling is added to the collinear state by second variation. In r²SCAN the spin moments within atomic spheres are Mn ±2.60 μB.", "The spins lie in the plane at right angles to c. Along c they cost 0.98 meV per magnetic atom more, so K = −1.37 MJ/m³, to within about 0.03 from the k-points and how they are summed.", "In meV per magnetic atom, the energy along a less that along c is made of −0.99 from spin–orbit coupling in second variation with smearing, −0.01 from removing the smearing and +0.01 from the dipolar fields between the atoms (without a sample's shape). Half the change in each element's spin–orbit energy is Hf −0.72, Mn −0.17, Ga −0.14. That splits what two elements cause together equally between them, and would add up to the first part if second order were exact.", "Orbital moments are means over a site's atoms, projected on orthogonalised (Löwdin) atomic orbitals, in second variation, and positive where parallel to the atom's spin.", "The dipolar part is summed over the spin density of the run without spin–orbit coupling. It leaves out each atom's field on itself, taking an atom to be all the points that lie nearest to it.", "In its projected form, r²SCAN sees the spin density only along the direction that is being tested, so a tilt of the spins away from that direction has no exchange field.", "The finest k-mesh has 1,944 points. The directions' energies are summed on it by tetrahedra, which have no smearing but converge more slowly with the k-mesh. The density, the spin and orbital moments and the elements' shares have a Gaussian smearing of 0.1 eV. The PAW data and the cutoff, of 528 eV, are the defaults of the DFT code."]}, "run_times": {"this_property": ["r²SCAN single point (14 atoms, 243 k-points, spin-polarised): 29 s on 4 vCPUs (Intel Xeon).", "NumPy and SciPy, dipolar sum over the spin density: 9 s on 4 vCPUs (Intel Xeon).", "r²SCAN single point with force-theorem magnetic anisotropy, continued from the converged state (14 atoms, 243 k-points, 1,944-point k-mesh for the non-self-consistent bands, spin-polarised): 4.9 min on 4 vCPUs (Intel Xeon).", "Together these used 22 vCPU-minutes."]}}